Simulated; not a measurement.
{"formula": "LiAgF2", "space_group": "C2/m", "property": "Bader charges", "method": {"name": "r²SCAN, with Bader's analysis of the density", "program": "our DFT code", "known_error": "In our tests on over 100 crystals, our DFT code's and VASP's mean charges of an element differed by 0.01 e in the median, and by about 0.3 e at most, in perchlorates, where our DFT code's match a calculation with all the electrons."}, "notes": ["A Bader charge is not an oxidation state: in a salt it's usually smaller, and in an alloy it also counts how the atoms share the space.", "Our own script averages the atoms' charges, and gives any maximum of the density on a bond between two like atoms of a non-metal or metalloid to those atoms.", "The remaining notes are on the crystal's structure and ground state.", "r²SCAN puts Cu's and Ag's filled d levels too high, so such a compound's gap is typically 1 to 2 eV too narrow, and can close."], "values": {"mean_charges_e": {"Li": 0.92, "Ag": 0.66, "F": -0.79}, "mean_basin_volumes_Å3": {"Li": 2.9, "Ag": 16.6, "F": 12.9}}, "structure": {"cell": {"a": 5.1, "b": 2.966, "c": 5.986, "beta": 88.4}, "sites": [["Li", "2a", 0, 0, 0], ["Ag", "2d", 0, 0.5, 0.5], ["F", "4i", 0.3283, 0, 0.1804]], "relaxed_in": "r²SCAN", "starting_structure": "a calculated one from the Alexandria database"}, "ground_state": {"method": "r²SCAN", "program": "our DFT code", "energy_above_hull_meV_per_atom": 22, "magnetic_order": "none"}, "run_times": {"this_property": ["Our DFT code, r²SCAN single point with Bader charges (4 atoms, 845 k-points): 5 s on 4 vCPUs (AMD EPYC)."]}}